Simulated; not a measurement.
{"step": "CH2CNC* → CH2C* + CN*", "face": "Rh(111)", "about": "Part of a network of reactions for the thermal atomic layer deposition of Rh on itself. The slab was cut from the crystal at rev-vdW-DF2's lattice (a = 3.811 Å), and is 6.6 Å thick, with its lowest 50% of atoms held. In rev-vdW-DF2's tests of this slab with Cl, CO and an adatom, a finer k-mesh than the energies' moved an energy of adsorption by up to 0.01 eV (0.6%), a wider cell (where the site was the same) by 0.04 eV (2.1%), and more held layers by 0.06 eV (3.0%), where the percentages are of those energies' mean size. The clean slab has no moment in rev-vdW-DF2, but r²SCAN+rVV10 has a magnetic state that is 3 meV an atom lower, which isn't used.", "method": "Plane-wave PAW DFT in our DFT code. rev-vdW-DF2 made the structures and vibrations, from starts that learned potentials proposed, and r²SCAN+rVV10, optB88-vdW and RPBE are single points on those structures. optB88-vdW is close kin to rev-vdW-DF2, so their agreement shows little, and RPBE has no dispersion, so it binds large fragments too weakly. A star marks what is adsorbed. Each fragment is alone in its cell on a clean face, where a film that grows is crowded and rough. Energies are electronic, with no zero-point energy unless they say so. The slab is Rh64, with its lowest 32 atoms held, in a cell of 1.01 nm² by 22.5 Å, with a dipole correction. Its k-mesh is 2×2 shifted for structures and 3×3 shifted for energies, which are extrapolated from a Gaussian smearing of 0.2 eV. Each energy had a search for lower electronic states. rev-vdW-DF2's also tested for a magnet, and the other methods have spin only where it found one. Wavenumbers are with the slab held still, so by the reduced mass the stretch of a bond to one of its atoms is too low, by up to about half where that atom is much the lighter. Reactants and products are each at their lowest found, and apart, from runs that aren't among those timed here. Atoms count as bonded within 1.22 times the sum of their covalent radii plus 0.1 Å, and hollows of different stacking aren't told apart.", "search": "The learned potential PET-MAD began 18 scans and 40 guesses with the bonds half made, and refined the lowest, which it also tried at 24 other places. Another learned potential climbed from 32 copies of the lowest tops. DFT tried 3 of the lowest paths, and a lower one may exist. Moves between sites and conformers are taken to be faster than the step. One calculator jumped between all these structures, which is the likely cause of any warning on its trajectory's energy.", "known_errors": ["Against 15 barriers of small molecules on Ru, Rh, Ir and NiAl, derived from measurements (three are those of functionals that match molecular beams, one of them RPBE), the mean absolute error was 0.41 eV (46% of the mean size) in rev-vdW-DF2, 0.50 (55%) in r²SCAN+rVV10, 0.35 (39%) in optB88-vdW and 0.16 (18%) in RPBE. On average rev-vdW-DF2 put the 7 from the gas 0.56 eV (77%) too low, the 5 splittings on the surface 0.29 eV (31%) too low and the 3 recombinations 0.28 eV (22%) too high. In rev-vdW-DF2, 29 differences between them of over 0.2 eV (0.87 on average) were 58% off, and 86% had the right sign. So rev-vdW-DF2 missed our pass mark (0.2 eV and 25%, with differences under 50% off and 85% right in sign). RPBE met it. Trends between faces are barely tested. No measured case had a halogen, a precursor or a large ligand, or was on Mo or a silicide.", "A random 162 steps were searched again on PET-MAD alone, about three times as hard and from another seed. In rev-vdW-DF2 its top was over 0.1 eV lower (about 14% of a typical barrier) in 24, and that much higher in 11. Only 10 of the lower ones were converged saddles that lead to the products, and those were at most 0.5 eV lower.", "As a test of the program alone, VASP made r²SCAN+rVV10 single points on the same structures for 1099 steps of smaller fragments without spin. Its barriers differed from our DFT code's by a mean 0.004 eV (0.6% of their mean size), and by at most 0.03."], "outcome": "The top is a saddle that was converged on DFT's forces, with a negative curvature along its mode. DFT relaxations from its two sides gave the structures before and after it. Those could stop at 0.05 eV/Å, so either may be a shelf and no true minimum.", "top_above_the_reactants_eV": {"rev-vdW-DF2": 0.56, "r²SCAN+rVV10": 0.58, "optB88-vdW": 0.55, "RPBE": 0.54, "range": "0.04 eV, 7% of their mean size (0.03 eV without RPBE)"}, "reaction_energy_eV": {"rev-vdW-DF2": -0.42, "r²SCAN+rVV10": -0.56, "optB88-vdW": -0.47, "RPBE": -0.5, "range": "0.14 eV, 29% of their mean size (0.14 eV without RPBE)", "signs": "agree"}, "rates": {"about": "By transition-state theory, at kT/h over the highest in free energy of the top and the two sides, with no tunnelling, diffusion or count of equivalent paths. Where two fragments meet, a constant is per site, and is to be multiplied by both coverages. The adsorbate's atoms vibrate harmonically on a rigid slab, with imaginary modes and those under 50 cm⁻¹ raised to that, which understates the entropy of what is loosely bound.", "°C": [200, 300, 400], "forward": {"rev-vdW-DF2_zero_point_change_to_the_top_eV": -0.06, "rev-vdW-DF2_prefactor_over_the_top_at_300_°C_per_s": "1.7e+13", "log10_rate_constant_per_s": {"rev-vdW-DF2": [7.8, 8.8, 9.6], "r²SCAN+rVV10": [7.6, 8.7, 9.4], "optB88-vdW": [8.0, 8.9, 9.6], "RPBE": [8.1, 9.1, 9.7], "range": [0.5, 0.4, 0.3], "range_without_RPBE": [0.4, 0.2, 0.2]}}, "backward": {"rev-vdW-DF2_zero_point_change_to_the_top_eV": -0.02, "rev-vdW-DF2_prefactor_over_the_top_at_300_°C_per_s": "2.2e+12", "log10_rate_constant_per_s": {"rev-vdW-DF2": [2.1, 3.9, 5.1], "r²SCAN+rVV10": [0.4, 2.5, 3.9], "optB88-vdW": [1.7, 3.5, 4.8], "RPBE": [1.5, 3.4, 4.7], "range": [1.7, 1.4, 1.2], "range_without_RPBE": [1.7, 1.4, 1.2]}}}, "in_rev-vdW-DF2": {"apart": {"CH2CNC*": "C to 3 Rh; N to 1 Rh; C to 2 Rh; C to 1 Rh", "CH2C*": "C to 3 Rh; C to 1 Rh", "CN*": "C to 3 Rh; N to 2 Rh"}, "along_the_path": {"before": {"eV_against_the_top_on_the_structures_mesh": -0.56, "parting_N2–C3_Å": 1.39, "bonded": "C to 3 Rh; N to 1 Rh; C to 2 Rh; C to 1 Rh"}, "top": {"eV_against_the_top_on_the_structures_mesh": 0.0, "parting_N2–C3_Å": 1.85, "bonded": "C to 3 Rh (×2); N to 1 Rh; C to 1 Rh"}, "after": {"eV_against_the_top_on_the_structures_mesh": -0.96, "parting_N2–C3_Å": 4.75, "bonded": "C to 3 Rh (×2); N to 2 Rh; C to 1 Rh"}}, "at_the_top": {"bonds_to_the_slab_Å": {"C1–Rh(s)": [2.01, 2.04, 2.13], "N2–Rh(s)": [2.25], "C3–Rh(s)": [1.97, 2.07, 2.24], "C4–Rh(s)": [2.16]}, "own_bonds_Å": {"C1–N2": 1.26, "N2–C3": 1.85, "C3–C4": 1.42, "C4–H5": 1.1, "C4–H6": 1.09}, "bader_charge_e": -0.65, "bader_charges_e": {"C1": 0.39, "N2": -0.94, "C3": -0.16, "C4": -0.07, "H5": 0.07, "H6": 0.07}, "work_function_eV": {"clean": 5.43, "with_it": 5.37}, "d_band_centre_of_the_bonded_atoms_when_clean_eV": -1.77, "largest_move_of_a_slab_atom_Å": 0.12, "wavenumbers_cm-1": "472i 186 206 228 330 368 377 426 446 464 629 889 951 1207 1387 1431 2992 3071", "structure_Å": "C1 0.00 0.00 1.36; N2 -0.92 -0.30 2.17; C3 -2.59 0.05 1.43; C4 -3.64 -0.56 2.18; H5 -3.41 -1.46 2.76; H6 -4.41 0.08 2.61; Rh(s) -1.41 -0.97 0.07; Rh(s) 1.34 -0.89 0.11; Rh(s) -0.01 1.53 0.05; Rh(s) -4.12 -0.91 0.10; Rh(s) -2.73 1.49 0.10"}}, "run_times": ["a search for a fragment's poses with the learned potential PET-MAD (70 atoms): 349 s on 16 vCPUs (Intel Xeon).", "a search for a step's saddles with the learned potential PET-MAD (70 atoms): 335 s on 16 vCPUs (Intel Xeon).", "rev-vdW-DF2 search for a saddle and its ends in our DFT code, with the learned potential PET-MAD choosing the steps, 2 runs (70 atoms): 910 to 1,470 s each on 16 vCPUs (Intel Xeon).", "rev-vdW-DF2 relaxation of a slab in our DFT code (64 atoms): 27 s on 16 vCPUs (AMD EPYC).", "rev-vdW-DF2 single point on a slab in our DFT code, with a search for lower electronic states, 3 runs (64 to 70 atoms): 21 to 434 s each on 16 vCPUs (AMD EPYC, Intel Xeon).", "r²SCAN+rVV10 single point on a slab in our DFT code, with a search for lower electronic states, 2 runs (64 to 70 atoms): 103 to 193 s each on 16 vCPUs (AMD EPYC, Intel Xeon).", "optB88-vdW single point on a slab in our DFT code, with a search for lower electronic states, 2 runs (64 to 70 atoms): 43 to 79 s each on 16 vCPUs (AMD EPYC, Intel Xeon).", "RPBE single point on a slab in our DFT code, with a search for lower electronic states, 2 runs (64 to 70 atoms): 26 to 65 s each on 16 vCPUs (AMD EPYC).", "searches for saddles and their ends with a learned potential, and not DFT (70 atoms): 8 s on one shared H100.", "rev-vdW-DF2 force constants of an adsorbate by finite differences in our DFT code (70 atoms): 942 s on 16 vCPUs (Intel Xeon)."]}